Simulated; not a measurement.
{"formula": "VCu", "space_group": "P2_1/m", "property": "Bader charges", "method": {"name": "r²SCAN, with Bader's analysis of the density", "program": "our DFT code", "known_error": "In our tests on over 100 crystals, our DFT code's and VASP's mean charges of an element differed by 0.01 e in the median, and by about 0.3 e at most, in perchlorates, where our DFT code's match a calculation with all the electrons."}, "notes": ["A Bader charge is not an oxidation state: in a salt it's usually smaller, and in an alloy it also counts how the atoms share the space.", "Our own script averages the atoms' charges, and gives any maximum of the density on a bond between two like atoms of a non-metal or metalloid to those atoms.", "Electrons between the atoms, as in an electride, count as an atom's unless the density has a maximum there.", "The remaining notes are on the crystal's structure and ground state.", "r²SCAN can give a metal moments that are too large, or that the real one lacks, and can choose the wrong order."], "values": {"mean_charges_e": {"V": 0.71, "Cu": -0.71}, "mean_basin_volumes_Å3": {"V": 11.3, "Cu": 14.0}}, "structure": {"cell": {"a": 2.526, "b": 4.283, "c": 4.672, "beta": 90.62}, "sites": [["V", "2e", 0.0131, 0.25, 0.3404], ["Cu", "2e", 0.5019, 0.25, 0.8505]], "relaxed_in": "r²SCAN", "starting_structure": "a calculated one from the Alexandria database"}, "ground_state": {"method": "r²SCAN", "program": "our DFT code", "energy_above_hull_meV_per_atom": 59, "magnetic_order": "antiferromagnetic"}, "run_times": {"this_property": ["Our DFT code, r²SCAN single point with Bader charges (8 atoms, 2,304 k-points, spin-polarised): 81 s on 16 vCPUs (AMD EPYC)."]}}